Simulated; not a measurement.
{"formula": "MnN2F2", "space_group": "C2/m", "property": "magnetocrystalline anisotropy and orbital moments", "method": {"name": "r²SCAN with spin–orbit coupling, in the projected form, by second variation", "program": "dft", "known_error": "On insulators with first-row d³ or high-spin d⁵ ions in our tests, it missed the measured anisotropy by up to 0.35 meV per magnetic atom. On eight of those in the DFT code, second variation missed by up to 0.13 meV, which was half of that crystal's measured value, and gave the wrong sign for one with a tiny anisotropy. r²SCAN has no unique form for spins that can tilt. On 60 random magnets with small cells, in the DFT code but with older PAW data and coarser k-meshes, the spin–orbit part in its multicollinear form, which we trust less, differed from the projected form's by a median of 21%, and had the other sign for 6. In the projected form, second variation came within 10% of self-consistent runs for 56 of the 58 of those that had both."}, "notes": ["These values belong to the calculated collinear order, which may well not be the real one, and another order would have others.", "The anisotropy is for 0 K, and includes the dipolar energy.", "The remaining notes are on the crystal's structure and ground state.", "Without a U, the gap in r²SCAN+rVV10 of a compound with moments on an open d shell can be several times too narrow.", "r²SCAN+rVV10 can choose the wrong magnetic order, or give one to a crystal that really has none."], "caution": "Some of these results are doubtful; see the notes after them.", "values": {"anisotropy_constant_MJ_per_m3": 0.0004, "anisotropy_energy_meV_per_magnetic_atom": 0.0002, "hard_axis": "[0.08 0 1]", "direction_is_clear_of_the_known_error": false, "spin_magnetisation_T": 0.8}, "structure": {"cell": {"a": 5.784, "b": 3.336, "c": 7.535, "beta": 93.8}, "sites": [["Mn", "2a", 0, 0, 0], ["N", "4i", 0.0194, 0, 0.43], ["F", "4i", 0.3229, 0, 0.8776]], "relaxed_in": "r²SCAN+rVV10", "starting_structure": "a calculated one from the Alexandria database"}, "ground_state": {"method": "r²SCAN+rVV10", "program": "dft", "energy_above_hull_meV_per_atom": 70, "magnetic_order": "ferromagnetic", "kind_of_order_is_decided_in_this_method": false}, "notes_on_the_results": {"notes": ["Spin–orbit coupling is added to the collinear state by second variation. In r²SCAN the spin moments within atomic spheres are Mn 4.27, F 0.09 μB. Without spin–orbit coupling, and on a rough k-mesh, the gap is about 3.0 eV.", "The easiest direction comes out as b. Spins along a cost 0.0002 meV per magnetic atom more, and along [0.08 0 1], the hardest, 0.1960. The barrier between the first two is K = 0.000 MJ/m³. K is less than semilocal functionals usually miss by in an insulator, so which direction is easier isn't settled.", "In meV per magnetic atom, the energy along a less that along b is made of +0.0000 from spin–orbit coupling in second variation and +0.0002 from the dipolar fields between the atoms (without a sample's shape). Half the change in each element's spin–orbit energy is Mn +0.0000, N +0.0000, F +0.0000. That splits what two elements cause together equally between them, and would add up to the first part if second order were exact.", "Orbital moments projected on orthogonalised (Löwdin) atomic orbitals are all under 0.002 μB.", "The anisotropy field 2|K|/M would be 0.0013 T and the hardness 0.03, but no field, magnetic hardness or energy product is given as a value, since K's sign isn't settled.", "The dipolar part is summed over the spin density of the run without spin–orbit coupling. It leaves out each atom's field on itself, taking an atom to be all the points that lie nearest to it. With touching spheres as the atoms, it would be +0.0001 meV per magnetic atom, in place of +0.0002.", "In its projected form, r²SCAN sees the spin density only along the direction that is being tested, so a tilt of the spins away from that direction has no exchange field.", "The finest k-mesh has 1,176 points, with a smearing of 0.05 eV. The directions are compared by their free energies at that smearing. The PAW data and the cutoff, of 627 eV, are the defaults of the DFT code.", "The remaining notes are on the crystal's structure and ground state.", "The magnetic order is undecided, since the lowest states are too close to rank with confidence."]}, "run_times": {"this_property": ["r²SCAN single point (5 atoms, 147 k-points, spin-polarised): 10 s on 4 vCPUs (Intel Xeon).", "NumPy and SciPy, dipolar sum over the spin density: 4 s on 4 vCPUs (Intel Xeon).", "r²SCAN single point with force-theorem magnetic anisotropy, continued from the converged state (5 atoms, 147 k-points, 1,176-point k-mesh for the non-self-consistent bands, spin-polarised): 72 s on 4 vCPUs (Intel Xeon).", "Together these used 5.7 vCPU-minutes."]}}